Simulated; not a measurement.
{"formula": "Ni8Al2P", "space_group": "Immm", "property": "Bader charges", "method": {"name": "r²SCAN, with Bader's analysis of the density", "program": "our DFT code", "known_error": "In our tests on over 100 crystals, our DFT code's and VASP's mean charges of an element differed by 0.01 e in the median, and by about 0.3 e at most, in perchlorates, where our DFT code's match a calculation with all the electrons."}, "notes": ["Sites are numbered by element in the order of the structure's list, and are given only where an element's atoms differ by 0.05 e or more.", "A Bader charge is not an oxidation state: in a salt it's usually smaller, and in an alloy it also counts how the atoms share the space.", "Our own script averages the atoms' charges, and gives any maximum of the density on a bond between two like atoms of a non-metal or metalloid to those atoms.", "Electrons between the atoms, as in an electride, count as an atom's unless the density has a maximum there."], "values": {"mean_charges_e": {"Ni": -0.47, "Al": 2.0, "P": -0.27}, "charges_of_unlike_sites_e": {"Ni1": -0.14, "Ni2": -0.49, "Ni3": -0.62}, "mean_basin_volumes_Å3": {"Ni": 12.6, "Al": 5.2, "P": 12.1}}, "structure": {"cell": {"a": 4.001, "b": 5.082, "c": 12.111}, "sites": [["Ni", "4g", 0, 0.2506, 0], ["Ni", "4i", 0, 0, 0.183], ["Ni", "8l", 0, 0.2424, 0.3623], ["Al", "4j", 0.5, 0, 0.3133], ["P", "2b", 0, 0.5, 0.5]], "relaxed_in": "r²SCAN", "starting_structure": "a calculated one from the Alexandria database"}, "ground_state": {"method": "r²SCAN", "program": "our DFT code", "energy_above_hull_meV_per_atom": 92, "magnetic_order": "none"}, "run_times": {"this_property": ["Our DFT code, r²SCAN single point with Bader charges (11 atoms, 768 k-points): 54 s on 4 vCPUs (Intel Xeon)."]}}